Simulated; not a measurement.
{"formula": "Y4Ti3GeO14", "space_group": "R-3m", "property": "point defect", "of": {"defect": "Sb on Ge's site"}, "method": {"name": "DD-RSH-CAM supercell at one k-point, with the atoms held where r²SCAN left them after a search in PBEsol, and corrected for its size", "program": "VASP 6.6.1, with our DFT code for the band gap and the permittivities, and pydefect 0.10.1 for the correction", "known_error": "Seventeen donors' levels were 0.19 eV from measured ones on average, but the six deeper than 0.1 eV were 0.4 off and the worst 1.7."}, "notes": ["Charges from +1 to −1 were calculated, in a supercell of 88 atoms whose images lie 10.1 Å apart. There, at one mean-value k-point, away from Γ, VASP relaxed ten defect structures with PBEsol, and then, with r²SCAN, the best at each charge that the defect held. A relaxation stops, often at its first step in the second functional, once it is predicted to gain under 4 meV more in the first or 8 meV in the second, and that gain is counted. One that runs out of steps may have up to 50 meV left. The size correction (after Kumagai and Oba) uses a static permittivity of 42 to 103 by axis.", "VASP then ran DD-RSH-CAM on three of the defect's structures and on the perfect cell, with the atoms held. Those are the states that were stable in r²SCAN or might become so, and the hybrid hasn't tested any other charge. The valence-band top is the perfect cell's highest level, moved by r²SCAN's step from its k-point to the true top, and the gap of 5.7 eV is DD-RSH-CAM's by our DFT code. DD-RSH-CAM's share of exact exchange falls from 100% at short range to 20% at long range, which is the inverse of the crystal's electronic permittivity, and is half way between at 0.3 Å. Where a band edge is made of d levels whose shell isn't full, DD-RSH-CAM's gap can be far too wide: by 1 to 3 eV in the monoxides from MnO to NiO (Liu et al., 2020, J. Phys.: Condens. Matter 32, 015502). In our tests it is 0.7 eV too wide in TiO₂, whose shell is empty, and in LiCoO₂, whose cobalt has no moment, it is 6.5 eV where HSE06 gives 4.2.", "Only the nearest neighbours are listed, so longer bonds may be left out.", "The remaining notes are on the crystal's structure and ground state.", "In a wide-gap oxide of Ti, V, Nb, Ta, Mo or W, the gap in r²SCAN is typically 0 to 15% below the measured edge of absorption, by our tests."], "caution": "Some of these results are doubtful; see the notes after them.", "values": {"host_band_gap_eV": 5.7, "stable_charges": null, "transition_levels": [{"charges": "+1/0", "above_valence_band_eV": null, "below_conduction_band_eV": null}]}, "structure": {"cell": {"a": 7.116, "c": 17.373}, "sites": [["Y", "3a", 0, 0, 0], ["Y", "9d", 0.5, 0, 0.5], ["Ti", "9e", 0.5, 0, 0], ["Ge", "3b", 0, 0, 0.5], ["O", "6c", 0, 0, 0.1255], ["O", "18h", 0.132, 0.868, 0.4435], ["O", "18h", 0.1362, 0.8638, 0.6949]], "relaxed_in": "r²SCAN", "starting_structure": "a guess, made by putting other elements into another crystal's structure, and relaxing or resizing it with learned potentials"}, "ground_state": {"method": "r²SCAN", "program": "our DFT code", "energy_above_hull_meV_per_atom": 6, "magnetic_order": "none"}, "notes_on_the_results": {"notes": ["The study in r²SCAN has these doubts. An electron traps itself beside it by 0.59 eV, and in the perfect crystal by 0.56 eV, so the defect hardly binds it, and the energy and levels at a charge of 0 aren't counted. The hybrid ran only on its structures, so a level beside a charge of 0 isn't settled here either.", "As the Fermi level rises through the gap, the defect's charge seems to go from +1 to 0. (+1/0) isn't settled, and came out 4.30 eV above the valence-band top and 1.39 eV below the conduction-band bottom. No negative state was found to be stable in the gap (though the crossing (0/−1) lies only 0.08 eV inside the conduction band).", "Counting from the valence-band top, the study from r²SCAN's energies, in HSE06's gap of 4.5 eV, has (+1/0) at 3.90 eV; (0/−1) unsettled at 4.33 eV. That puts (+1/0) 0.59 eV below HSE06's conduction-band bottom. That study's energy at a charge of 0 isn't plain r²SCAN's, whose self-interaction tends to spread a carrier. The trapped electron's energy is taken from its orbital, as calculated in the same structure without that carrier. Not all of that study's levels are settled.", "At a charge of +1, it has 6 O at 1.96 Å, where Ge had 6 O at 1.90 Å. At a charge of 0, with one unpaired electron and 95% of the atoms' spin on one Ti, it has 6 O at 1.97 Å, where Ge had 6 O at 1.90 Å.", "With self-interaction taken out, the study in r²SCAN traps an electron 0.59 eV from the conduction-band bottom, at a charge of 0. Methods can differ by half an eV or more on such a carrier, even on one structure."]}, "run_times": {"this_property": ["Our DFT code, r²SCAN DFPT permittivity and Born charges with their ground state (22 atoms, 50 k-points, further k-points of its own for the field's response): 19 s on 16 vCPUs (AMD EPYC).", "Our DFT code, RPA@r²SCAN dielectric matrix at one q-point with its ground state (22 atoms, 4 k-points, 1,059 empty bands, 150 eV screening cutoff): 28 s on 16 vCPUs (Intel Xeon).", "Our DFT code, DD-RSH-CAM single point (22 atoms, 3×3×3 k-mesh): 41 s on 16 vCPUs (Intel Xeon).", "Our DFT code, DD-RSH-CAM's screened stand-in single point with band energies (22 atoms, 3×3×3 k-mesh, bands at 2 k-points): 32 s on 16 vCPUs (AMD EPYC).", "Our DFT code, r²SCAN single point (22 atoms, 50 k-points): 5 s on 4 vCPUs (AMD EPYC).", "Our DFT code, HSE06 single point with band energies (22 atoms, 3×3×3 k-mesh, bands at 2 k-points): 47 s on 16 vCPUs (AMD EPYC).", "Our DFT code, r²SCAN single point with band energies (22 atoms, 4×4×4 k-mesh, bands at 4 k-points): 7 s on 4 vCPUs (AMD EPYC).", "Our DFT code, r²SCAN DFPT Γ-point phonons, permittivity and Born charges with their ground state (22 atoms, 50 k-points, further k-points of its own for the field's response): 40 s on 16 vCPUs (AMD EPYC).", "pydefect, finite-size charge corrections, 15 runs: 2 to 3 s each on 4 vCPUs, summing to 36 s.", "Its runs, timed or not, include those on the perfect crystal, and the semilocal search for the defect's structures."]}}